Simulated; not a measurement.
{"formula": "Pu2Cl3F2", "space_group": "C2/m", "property": "relaxed structure and formation energy", "method": {"name": "r²SCAN+U (U = 1 eV on Pu)", "program": "dft", "known_error": "On 18 oxides and halides of Np and Pu in our tests, each left out of the fit of its elements' energies, it missed measured formation enthalpies by 0.04 eV per atom on average, but, partly against estimated enthalpies, it put some halides 0.05 to 0.27 too low. Its competing phases and elements may have used any of our builds."}, "notes": ["A learned potential took the relaxation's first steps, and DFT finished it. No distortion of lower symmetry was looked for, except any that an order of spins or orbitals brings, so the crystal may be unstable against one.", "The values with spin–orbit coupling rest on a further run, with no atom moved and the spins started along c. All the others leave it out.", "The energies of the metals with a U, and of O₂, F₂ and Cl₂, each have a shift that is fitted to measured formation enthalpies.", "The density takes Pu's mass number as 244.", "A label such as Cl1 counts that element's sites, in the structure's order.", "The formation energy is relative to Pu's fitted energy, Cl₂'s fitted energy and F₂'s fitted energy.", "Our list of phases has no other structure of this formula, so none was compared.", "The moments on plutonium are the spins alone, without the orbital moment, which opposes the spin and is usually as large or larger. The real moments on plutonium, and their order, may be quite different, or they may vanish. With five 5f electrons plutonium's real moment is about 1 μB at most, and with six it is zero, so a larger spin here doesn't mean a larger real moment.", "Plutonium has no stable isotope, so this crystal is radioactive.", "The formation energy isn't corrected for spin–orbit coupling.", "In our tests on NpO₂ and PuO₂, the gap in r²SCAN+U was 0.9 to 1.4 eV too narrow (against the measured gaps in McCleskey et al., J. Appl. Phys. 113, 013515, 2013).", "r²SCAN+U can choose the wrong magnetic order, or give one to a crystal that really has none."], "caution": "Some of these results are doubtful; see the notes after them.", "structure": {"cell": {"a": 12.542, "b": 4.003, "c": 6.671, "beta": 99.79}, "sites": [["Pu", "4i", 0.3261, 0, 0.7923], ["Cl", "2a", 0, 0, 0], ["Cl", "4i", 0.1333, 0, 0.5005], ["F", "4i", 0.2622, 0, 0.1242]], "relaxed_in": "r²SCAN+U (U = 1 eV on Pu)", "before_relaxation": {"source": "a calculated one from the Alexandria database", "space_group": "C2/m", "cell": {"a": 12.515, "b": 3.921, "c": 6.849, "beta": 101.97}, "sites": [["Pu", "4i", 0.3227, 0, 0.7944], ["Cl", "2a", 0, 0, 0], ["Cl", "4i", 0.1332, 0, 0.4874], ["F", "4i", 0.2719, 0, 0.1286]]}}, "values": {"formation_energy_eV_per_atom": -3.046, "energy_above_hull_meV_per_atom": 42, "band_gap_eV": 0.12, "gap_is_direct": false, "least_direct_gap_eV": 0.13, "density_g_per_cm3": 6.36, "volume_Å3_per_atom": 23.57, "magnetic_order": "ferromagnetic", "kind_of_order_is_decided_in_this_method": false, "net_moment_μB_per_formula_unit": 11.0, "band_gap_with_spin_orbit_eV": 0.1, "dimensions_of_bonding": 3, "is_polar": false, "nearest_neighbours_Å": {"Pu–F": 2.4, "Pu–Cl": 2.83}, "neighbours": {"Pu": "3 F (2 at 2.40 and 1 at 2.48 Å) and 5 Cl (1 at 2.83, 2 at 2.90 and 2 at 3.11 Å)", "Cl1": "4 Pu at 3.11 Å", "Cl2": "3 Pu (1 at 2.83 and 2 at 2.90 Å)", "F": "3 Pu (2 at 2.40 and 1 at 2.48 Å)"}, "lowest_mixture_of_other_formulas": [{"formula": "Pu2Cl5", "space_group": "C2/c", "share_of_atoms": 0.5, "formation_energy_eV_per_atom": -2.451, "structure_is_from": "OQMD"}, {"formula": "Pu2ClF4", "space_group": "R-3m", "share_of_atoms": 0.5, "formation_energy_eV_per_atom": -3.724, "structure_is_from": "Alexandria"}], "energy_above_that_mixture_meV_per_atom": 42}, "notes_on_the_results": {"notes": ["The hull is built from a list of measured and predicted phases of these elements, in the same method. Most of those were relaxed by a learned potential and then loosely by DFT, which in a few left the potential's cell as it was. Where a further search of such a phase's structure and magnetic order ended lower and lowers the hull, that result counts.", "Through its 5 Cl and 3 F, Pu shares faces with 2 Pu, edges with 5 Pu, and corners with 2 Pu.", "The magnetic order is undecided, since the lowest states are too close to rank with confidence.", "The gap depends on the order: in r²SCAN+U and on the same k-points, another state, with opposed spins and no net moment, has a gap that is 0.09 eV wider.", "An order of the f orbitals strains the crystal by up to 1.5% and shifts atoms by up to 0.09 Å, which is averaged out in the structure that is given. Before that averaging, Pu has 3 F (1 at 2.38, 1 at 2.42 and 1 at 2.48 Å).", "Occupations of the f shells' natural orbitals, out of 1 for each spin, with U = 1 eV on Pu: Pu, majority 1.00, 0.99 × 4, 0.50, 0.03 and minority 0.02 × 3, 0.01 × 4. These 5f orbitals are found without spin–orbit coupling, which would mix them, so the real states are combinations of them.", "The electrons with a U may settle in several states, and this is the lowest that a search found in this cell. The orbitals with a U have less symmetry than the starting structure, and the atoms were free to follow. An order of f orbitals can distort a crystal far more here than it really does.", "The band gap is indirect, from the zone-boundary point k = (0.5, 0.5, −0.5) to the zone-boundary point k = (0, 0, 0.5). Both edges of the gap belong to the majority spin. The least direct gap within one spin lies at the zone-boundary point k = (0, 0, 0.5). Here k is in the reciprocal axes of the conventional cell.", "Spin–orbit coupling changes the gap by at most a third, and on average narrows the direct gaps by under a third of the least one, so the bands are taken not to be inverted by it."]}, "run_times": {"relaxation_and_ground_state": ["The learned potential PET-OMat, first guess at the structure, which DFT may not use (7 atoms): 9 s on 4 vCPUs (Intel Xeon).", "r²SCAN+U single point, 13 runs (7 atoms, spin-polarised): from 16 s (36 k-points, light settings) to 2.5 min (72 k-points, light settings) on 4 vCPUs, summing to 11 min.", "r²SCAN+U single point, 18 runs (spin-polarised): from 13 s (14 atoms, 36 k-points, light settings) to 1.9 min (14 atoms, 45 k-points, light settings) on 16 vCPUs, summing to 18 min.", "r²SCAN+U search for the lowest filling of the orbitals, 3 runs (7 atoms, 16 k-points, spin-polarised, light settings): 18 to 74 s each on 4 vCPUs (AMD EPYC), summing to 1.9 min.", "r²SCAN+U relaxation, 4 runs (7 atoms, spin-polarised): from 54 s (112 k-points, 2 steps) to 15 min (264 k-points, 10 steps) on 16 vCPUs, summing to 33 min.", "r²SCAN+U relaxation (7 atoms, 576 k-points, spin-polarised, 3 steps): 12 min on 32 vCPUs (Intel Xeon).", "r²SCAN+U relaxation, with its SCF unconverged, 2 runs (7 atoms, spin-polarised): 2.1 min (264 k-points) and 4.2 min (576 k-points) on 16 vCPUs (AMD EPYC).", "r²SCAN+U single point with band energies, 2 runs (7 atoms, 576 k-points, spin-polarised): 76 s (bands at 74 k-points) and 1.8 min (bands at 413 k-points) on 16 vCPUs (AMD EPYC).", "r²SCAN+U single point with band energies (7 atoms, 72 k-points, bands at 18 k-points, spin-polarised): 34 s on 4 vCPUs (AMD EPYC).", "r²SCAN+U+SOC single point with band energies, 2 runs (7 atoms, 72 k-points): 2.7 min (bands at 18 k-points) and 3.4 min (with a search for the band edges over many further k-points) on 16 vCPUs.", "Together these used 25 vCPU-hours."]}}